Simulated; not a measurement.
{"material": "amorphous SiO₂/largely crystalline HfO₂ with an oxide layer of 50% Ba and 50% Mg, at 10.9×10¹⁴ cations/cm²", "family": "thinner and thicker dipole layers between amorphous silica and largely crystalline hafnia", "design": {"dopant": "Ba", "codopant": "Mg", "share": 50, "cations": 12}, "added_cations_1e14_per_cm2": {"Ba": 5.44, "Mg": 5.44}, "method": "Learned potentials made this structure. NEP89 quenched the two films, and PET-MAD relaxed them, and then, with every mass set to 25 u, melted the middle of the stack at 5000 K, held it at 3200 K for 4.5 ps, cooled it to 1400 K in 9 ps and then to 100 K, and relaxed it. r²SCAN at 500 eV (PAW, Γ point, dipole correction) then relaxed it for up to 12 steps, towards 0.12 eV/Å. Atoms tagged 0 stayed where the potentials put them, and those tagged 2 moved as one body. The undoped stacks' and crystalline oxides' values were calculated beforehand in the DFT code, with the same PAW files. A threshold shift is the vacuum step of a blank, which is the same stack with a layer of HfO₂, less this stack's. The blank's layer has as many cations as this one. What HSE06 adds to the blank is taken from a blank with eight. No cell was tested for whether bonds still join the silica to the hafnia.", "check_against_measurements": "At this dose the method failed its check. With La, Al and Y, mean shifts from the blank were 0.37 V off, where predicting no shift gives 0.29, though the three came out in the measured order. From the stack with no layer, which wasn't the check's zero, they were 0.20 V off. The measured values were interpolated or scaled from other doses, and the other elements and quantities are unchecked at this one. No measured shift was compared for Ba. Measured with Mg alone, in other stacks: −0.2 V (Ritzenthaler et al., ICICDT 2015) and −0.5 V (Sato et al., VLSI Symposium 2008), both at unknown doses.", "limits": "There is no silicon channel, gate metal or fixed charge, and the layer was put at the interface by hand. The potentials have no explicit long-range electrostatics. PET-MAD's energies favour large dipoles more than r²SCAN's do, so it probably exaggerates differences between layers. The slab's free faces can set its gap. The melt's height is fixed by an assumed volume for each oxide, which the added thickness mostly repeats.", "note": "This is one small glass. Its step scatters from glass to glass by 0.6 to 1.2 V, depending on the layer, so only the mean of many is a prediction. A state's shares are as the DFT code divides it among the atoms, and another division would give other shares.", "zero_of_the_shifts": "The blank only adds HfO₂ to HfO₂, which should shift nothing, yet its vacuum step lies 0.41 ± 0.05 V from that of the stack with no layer, for an unknown cause. So the zero of these shifts is unsure by about that much, and those from the blank were mostly more negative than the measured ones.", "threshold_shift_of_all_cells_V": {"mean": -1.386, "standard_error": 0.094, "cells": 127, "mean_from_the_stack_with_no_layer": -0.976}, "r2SCAN": {"vacuum_step_hafnia_less_silica_eV": 0.223, "slab_gap_eV": 3.656, "highest_filled_state_shares": {"O": 0.95, "Si": 0.0, "Hf": 0.05, "Mg": 0.0, "Ba": 0.0}, "lowest_empty_state_shares": {"O": 0.67, "Si": 0.26, "Hf": 0.0, "Mg": 0.03, "Ba": 0.04}, "threshold_shift_V": -1.88, "largest_force_left_eV_per_angstrom": 0.105, "dopants": {"Ba": {"effective_coordination_number": 6.19, "oxygen_bond_angstrom": 2.749, "share_of_its_oxygens_on_Si": 0.64, "share_of_its_oxygens_on_Hf": 0.56}, "Mg": {"effective_coordination_number": 3.88, "oxygen_bond_angstrom": 1.981, "share_of_its_oxygens_on_Si": 0.52, "share_of_its_oxygens_on_Hf": 0.48}}, "Si_O_Si_bridges": 37, "oxygens_on_one_Si": 22, "O_O_bonds": 0}, "structure_from_the_learned_potentials": {"cell_angstrom": [10.5, 10.5, 30.0], "elements": "O O O O O O O O Si O Si O O O Si O Si O O Si O Si O O Si Si Si O O O Si O O O Si O Si O O O Si O O O O O O O O Si Si Si Si O Si O O O O Si O O Si O Si O Si O O O Si Si Hf O O Hf Hf O O O O Hf O O O O O Hf O Hf O O O O Hf O O Hf O Hf O Hf O O O O O O Hf O O O O Hf Hf Hf O Hf O O Hf O O O Hf O Hf O O O Hf Hf O O Hf O Hf O O O Hf O Hf O O O O O Mg Ba O O Ba O Mg Ba Mg O Ba Mg O Ba Ba Mg O O O Mg", "tags": "001010101101101100101000000111100101010101101000101000101111001110101011212122221212212111121121211212122211222212112122112122122122112111121211111111111111111111111111", "positions_angstrom": [[5.346, 7.885, 5.538], [6.791, 5.822, 5.939], [5.553, 9.534, 12.202], [0.037, 2.566, 6.754], [7.124, 6.807, 12.032], [3.437, 4.273, 8.173], [9.071, 7.29, 10.287], [1.665, 0.792, 5.786], [4.251, 8.593, 11.842], [5.887, 0.164, 9.826], [1.586, 2.216, 6.548], [7.32, 5.33, 9.891], [1.288, 7.34, 9.39], [2.336, 8.826, 7.285], [6.323, 0.235, 11.404], [1.565, 3.346, 9.859], [7.77, 0.373, 6.387], [4.191, 5.452, 5.915], [10.014, 4.217, 14.047], [1.474, 7.513, 7.761], [6.523, 2.601, 9.745], [8.383, 5.905, 6.208], [7.542, 0.557, 7.983], [5.347, 9.317, 7.735], [9.937, 8.491, 5.998], [5.214, 8.133, 8.849], [2.143, 9.734, 5.924], [10.081, 2.84, 11.673], [5.472, 2.694, 15.771], [4.188, 8.293, 10.105], [9.949, 0.394, 14.95], [5.153, 6.782, 7.934], [8.458, 3.424, 8.074], [3.938, 2.613, 10.205], [2.932, 2.97, 8.988], [5.685, 1.645, 11.997], [5.375, 6.476, 6.337], [4.211, 4.709, 16.827], [8.534, 5.994, 7.834], [0.487, 8.274, 11.762], [9.028, 3.075, 6.576], [1.396, 2.493, 13.507], [9.879, 4.718, 9.827], [8.937, 9.77, 6.088], [1.198, 4.911, 11.904], [9.098, 7.178, 5.462], [3.725, 9.862, 5.483], [1.899, 6.135, 6.981], [4.381, 7.122, 12.441], [8.52, 4.809, 8.944], [4.878, 4.196, 15.392], [2.922, 4.879, 6.742], [5.168, 9.394, 6.106], [10.449, 7.977, 7.453], [10.201, 7.616, 19.048], [0.84, 8.941, 5.219], [6.738, 8.005, 9.581], [9.439, 1.516, 13.838], [7.884, 10.408, 11.428], [5.428, 2.906, 10.922], [6.382, 10.398, 5.673], [2.355, 1.893, 7.935], [10.5, 8.094, 10.26], [5.076, 1.749, 7.631], [10.3, 2.8, 13.351], [8.192, 1.866, 5.879], [6.14, 1.37, 8.672], [2.261, 3.598, 5.951], [2.962, 9.411, 12.355], [8.988, 4.465, 5.724], [0.41, 4.002, 10.849], [7.529, 6.829, 10.507], [3.97, 2.488, 24.355], [1.635, 6.633, 14.152], [2.681, 4.241, 24.725], [7.618, 5.899, 20.575], [1.305, 4.24, 23.256], [0.182, 9.49, 22.959], [7.962, 5.983, 22.765], [7.957, 9.485, 22.764], [2.026, 9.703, 18.297], [3.967, 9.488, 24.356], [3.992, 9.89, 19.817], [5.436, 5.989, 22.958], [5.121, 7.738, 24.777], [6.69, 7.548, 21.2], [2.709, 9.488, 22.773], [2.322, 3.665, 17.617], [4.616, 7.745, 17.575], [4.754, 5.974, 18.393], [3.237, 10.07, 15.917], [7.927, 7.737, 24.717], [9.239, 1.309, 20.599], [1.373, 4.266, 21.134], [1.304, 7.741, 23.257], [8.236, 2.886, 16.882], [2.676, 0.738, 24.727], [8.298, 10.004, 20.17], [9.023, 3.893, 20.322], [3.972, 5.988, 24.353], [3.092, 1.901, 17.523], [6.556, 4.24, 23.251], [6.215, 2.493, 19.005], [10.367, 7.741, 24.781], [5.123, 4.239, 24.778], [2.679, 7.741, 24.729], [7.424, 7.744, 15.758], [6.641, 5.723, 18.797], [9.215, 9.488, 24.348], [2.712, 5.992, 22.772], [0.185, 2.491, 22.959], [5.431, 9.491, 22.96], [0.66, 2.78, 18.617], [9.217, 2.49, 24.349], [7.76, 9.078, 17.091], [4.114, 9.611, 17.594], [5.118, 0.74, 24.78], [1.938, 9.614, 20.259], [7.925, 0.741, 24.713], [10.366, 0.739, 24.777], [0.178, 2.726, 20.537], [1.456, 0.934, 20.986], [7.928, 4.242, 24.726], [3.189, 4.675, 19.164], [6.548, 0.74, 23.248], [7.959, 2.497, 22.765], [1.605, 4.749, 14.194], [0.188, 5.991, 22.964], [10.37, 4.238, 24.779], [1.101, 6.76, 18.956], [1.302, 0.74, 23.255], [9.217, 5.987, 24.351], [6.738, 0.682, 21.076], [9.26, 6.723, 20.005], [6.551, 7.74, 23.247], [4.078, 6.882, 20.098], [2.274, 6.067, 20.508], [9.418, 7.905, 17.65], [10.23, 9.122, 19.825], [2.71, 2.486, 22.774], [6.641, 1.84, 17.217], [5.433, 2.491, 22.96], [7.522, 2.551, 20.576], [8.344, 0.497, 18.315], [1.309, 4.397, 16.144], [3.606, 4.049, 14.364], [5.318, 4.302, 11.649], [7.019, 8.938, 19.07], [9.666, 1.844, 17.598], [0.882, 0.429, 11.43], [0.237, 1.107, 16.164], [10.107, 9.54, 9.641], [3.223, 5.716, 10.685], [6.031, 5.121, 14.774], [5.337, 8.531, 20.27], [8.343, 8.538, 13.486], [8.152, 9.77, 9.545], [6.513, 4.193, 21.178], [8.525, 5.39, 16.21], [1.54, 8.377, 13.434], [0.32, 9.82, 14.102], [3.778, 1.263, 14.15], [4.019, 2.09, 20.47], [1.838, 0.487, 16.9], [8.589, 10.241, 15.56], [1.622, 7.842, 21.196], [5.94, 10.406, 17.013], [5.748, 5.742, 12.948]]}, "structure_after_r2SCAN": {"cell_angstrom": [10.5, 10.5, 30.0], "elements": "O O O O O O O O Si O Si O O O Si O Si O O Si O Si O O Si Si Si O O O Si O O O Si O Si O O O Si O O O O O O O O Si Si Si Si O Si O O O O Si O O Si O Si O Si O O O Si Si Hf O O Hf Hf O O O O Hf O O O O O Hf O Hf O O O O Hf O O Hf O Hf O Hf O O O O O O Hf O O O O Hf Hf Hf O Hf O O Hf O O O Hf O Hf O O O Hf Hf O O Hf O Hf O O O Hf O Hf O O O O O Mg Ba O O Ba O Mg Ba Mg O Ba Mg O Ba Ba Mg O O O Mg", "tags": "001010101101101100101000000111100101010101101000101000101111001110101011212122221212212111121121211212122211222212112122112122122122112111121211111111111111111111111111", "positions_angstrom": [[5.346, 7.885, 5.538], [6.791, 5.822, 5.939], [5.558, 9.56, 12.155], [0.037, 2.566, 6.754], [7.099, 6.856, 11.989], [3.437, 4.273, 8.173], [9.079, 7.336, 10.278], [1.665, 0.792, 5.786], [4.239, 8.644, 11.815], [5.867, 0.192, 9.808], [1.586, 2.216, 6.548], [7.343, 5.338, 9.901], [1.299, 7.345, 9.384], [2.336, 8.826, 7.285], [6.341, 0.253, 11.374], [1.576, 3.365, 9.84], [7.77, 0.373, 6.387], [4.191, 5.452, 5.915], [10.038, 4.35, 13.956], [1.474, 7.513, 7.761], [6.524, 2.623, 9.692], [8.383, 5.905, 6.208], [7.542, 0.557, 7.983], [5.347, 9.317, 7.735], [9.937, 8.491, 5.998], [5.214, 8.133, 8.849], [2.143, 9.734, 5.924], [10.059, 2.96, 11.605], [5.514, 2.742, 15.551], [4.19, 8.306, 10.086], [9.909, 0.506, 14.814], [5.153, 6.782, 7.934], [8.458, 3.424, 8.074], [3.954, 2.611, 10.189], [2.932, 2.97, 8.988], [5.736, 1.678, 11.959], [5.375, 6.476, 6.337], [4.261, 4.749, 16.653], [8.534, 5.994, 7.834], [0.504, 8.302, 11.759], [9.028, 3.075, 6.576], [1.393, 2.598, 13.407], [9.924, 4.784, 9.744], [8.937, 9.77, 6.088], [1.215, 5.02, 11.812], [9.098, 7.178, 5.462], [3.725, 9.862, 5.483], [1.899, 6.135, 6.981], [4.338, 7.174, 12.42], [8.52, 4.809, 8.944], [4.934, 4.252, 15.23], [2.922, 4.879, 6.742], [5.168, 9.394, 6.106], [10.449, 7.977, 7.453], [10.282, 7.776, 18.794], [0.84, 8.941, 5.219], [6.749, 8.01, 9.542], [9.424, 1.646, 13.72], [7.902, 10.422, 11.374], [5.452, 2.929, 10.888], [6.382, 10.398, 5.673], [2.355, 1.893, 7.935], [10.529, 8.118, 10.261], [5.096, 1.745, 7.583], [10.304, 2.927, 13.276], [8.192, 1.866, 5.879], [6.134, 1.372, 8.651], [2.261, 3.598, 5.951], [2.965, 9.502, 12.274], [8.988, 4.465, 5.724], [0.43, 4.076, 10.792], [7.543, 6.854, 10.482], [4.087, 2.645, 24.111], [1.598, 6.749, 14.135], [2.798, 4.398, 24.481], [7.699, 6.055, 20.335], [1.421, 4.397, 23.011], [0.299, 9.647, 22.714], [8.079, 6.14, 22.52], [8.073, 9.642, 22.52], [2.048, 9.789, 18.069], [4.084, 9.645, 24.111], [4.043, 9.981, 19.542], [5.552, 6.146, 22.713], [5.238, 7.895, 24.532], [6.798, 7.712, 20.958], [2.825, 9.645, 22.528], [2.406, 3.728, 17.441], [4.63, 7.801, 17.276], [4.817, 6.072, 18.162], [3.186, 10.084, 15.658], [8.043, 7.894, 24.472], [9.314, 1.426, 20.332], [1.439, 4.414, 20.895], [1.42, 7.898, 23.012], [8.293, 2.972, 16.675], [2.792, 0.895, 24.482], [8.336, 10.122, 19.991], [9.114, 4.015, 20.043], [4.089, 6.145, 24.109], [3.152, 1.966, 17.237], [6.672, 4.397, 23.006], [6.271, 2.623, 18.754], [10.484, 7.898, 24.536], [5.24, 4.396, 24.533], [2.795, 7.898, 24.484], [7.434, 7.806, 15.6], [6.716, 5.878, 18.552], [9.332, 9.645, 24.103], [2.829, 6.149, 22.527], [0.302, 2.647, 22.715], [5.548, 9.647, 22.716], [0.77, 2.856, 18.438], [9.334, 2.646, 24.104], [7.761, 9.17, 16.904], [4.111, 9.66, 17.334], [5.235, 0.896, 24.535], [1.988, 9.744, 20.027], [8.042, 0.898, 24.468], [10.482, 0.896, 24.532], [0.263, 2.849, 20.344], [1.546, 1.07, 20.757], [8.045, 4.398, 24.481], [3.266, 4.765, 18.97], [6.665, 0.897, 23.003], [8.076, 2.654, 22.52], [1.638, 4.873, 14.111], [0.304, 6.148, 22.72], [10.486, 4.395, 24.534], [1.193, 6.935, 18.718], [1.419, 0.897, 23.01], [9.334, 6.144, 24.106], [6.807, 0.836, 20.835], [9.336, 6.835, 19.703], [6.668, 7.897, 23.002], [4.176, 6.99, 19.85], [2.354, 6.202, 20.271], [9.498, 8.098, 17.405], [10.295, 9.253, 19.618], [2.827, 2.643, 22.529], [6.722, 1.895, 17.009], [5.549, 2.647, 22.715], [7.608, 2.703, 20.312], [8.328, 0.62, 18.096], [1.343, 4.487, 16.026], [3.663, 4.196, 14.176], [5.346, 4.335, 11.59], [7.07, 9.056, 18.867], [9.708, 1.968, 17.484], [0.789, 0.497, 11.447], [0.208, 1.192, 16.028], [10.142, 9.552, 9.609], [3.273, 5.73, 10.647], [6.108, 5.193, 14.691], [5.394, 8.639, 20.031], [8.477, 8.488, 13.408], [8.195, 9.763, 9.525], [6.615, 4.342, 20.93], [8.562, 5.488, 16.162], [1.603, 8.505, 13.444], [0.305, 9.952, 13.966], [3.789, 1.364, 14.029], [4.129, 2.173, 20.258], [1.843, 0.574, 16.688], [8.539, 10.34, 15.36], [1.728, 7.981, 20.961], [5.931, 10.478, 16.789], [5.732, 5.807, 12.909]]}, "run_times": ["melt and quench of 2 cells with the learned potential PET-MAD, 64 runs (168 atoms): 2,081 to 5,093 s each on 4 vCPUs (AMD EPYC, Intel Xeon).", "r²SCAN relaxation, 127 runs (168 atoms): 87 to 958 s each on 16 vCPUs (AMD EPYC, Intel Xeon).", "HSE06 single point, 4 runs (168 atoms): 447 to 773 s each on 16 vCPUs (AMD EPYC, Intel Xeon)."]}